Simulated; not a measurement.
{"formula": "K2Pd2USe4", "space_group": "C2/m", "property": "lattice thermal conductivity", "of": {"temperature_K": 600}, "method": {"name": "the phonons' Boltzmann equation with three-phonon, four-phonon and isotope scattering but none by electrons or spins, and wave-like tunnelling between branches, on forces from r²SCAN+rVV10", "program": "The DFT code, phono3py 4.13 and FourPhonon 1.3, with our own scripts for the force constants", "known_error": "In our tests near 300 K, some in PBEsol, crystals that were too anharmonic for this method or had imaginary modes came out at 0.3 to 4 times the measured value."}, "notes": ["The crystal is taken as perfectly ordered, and any mixing of its elements on one kind of site, as in a solid solution, would usually lower the conductivity, and greatly if their masses differ widely.", "An element's sites are numbered in the order in which the structure lists them.", "The supercells' electrons are smeared by 0.2 eV, which weakens any anomaly that comes from the Fermi surface.", "Wavevectors q are in the reciprocal axes of the conventional cell.", "The vibrations are calculated without spin–orbit coupling, which can shift them with such heavy atoms.", "The remaining notes are on the crystal's structure and ground state.", "A partly filled 5f shell has several states in r²SCAN, and a calculation can end in one that is up to 0.1 eV per atom above the lowest, with another gap and another ranking of the magnetic orders. In our tests, r²SCAN's volumes for metals with moments on uranium ran from 4% too small to 7% too large.", "DFT can miss strong correlation in the 5f bands of uranium, so the real states at the Fermi level may be quite different.", "r²SCAN+rVV10 can give a metal moments that are too large, or that the real one lacks, and can choose the wrong order."], "caution": "Some of these results are doubtful; see the notes after them.", "values": {"conductivity_W_per_m_K": null}, "structure": {"cell": {"a": 14.83, "b": 4.089, "c": 7.804, "beta": 109.84}, "sites": [["K", "4i", 0.1343, 0, 0.5731], ["Pd", "4i", 0.3137, 0, -0.0051], ["U", "2a", 0, 0, 0], ["Se", "4i", 0.1953, 0, 0.1953], ["Se", "4i", 0.4858, 0, 0.2409]], "relaxed_in": "r²SCAN+rVV10", "starting_structure": "a calculated one from the Alexandria database"}, "ground_state": {"method": "r²SCAN+rVV10", "program": "dft", "energy_above_hull_meV_per_atom": 38, "magnetic_order": "antiferromagnetic"}, "notes_on_the_results": {"notes": ["The conductivity isn't settled, since in displacements as large as thermal motion's at 600 K the cubic forces are 35.0% of the harmonic ones, and we trust force constants of the lattice at rest only up to 30%. The fitted force constants give no imaginary phonon.", "Its phonons' widths are on average 8.4% of their frequencies, where we trust this perturbation theory only up to 8%. Without four-phonon scattering, whose calculated rates are unsure once they are so high, the mean width would be 5.5%. The solution itself came to 0.65 W/(m K), as a mean over directions. That and the figures below may be far off, and count as no values. In our tests, crystals that were too anharmonic mostly came out at 0.4 to 0.9 times their measured conductivities, but CuI at 4 times. The force constants were fitted to the forces in 78 randomly displaced supercells, without the long-range forces of Born charges, which need a gap.", "By direction, the solution came to 0.67 W/(m K) along a, 0.84 along b and 0.46 along c, and its principal values are 0.43, 0.67 and 0.84. The lowest lies along the normal to a and b.", "The forces are those of the antiferromagnetic state that was calculated, at 0 K. Its spins then have less symmetry than the crystal, so the fit averages the force constants over their domains, and misses the harmonic forces by 2.4%. Heat that the spins carry is left out, and so is their scattering of phonons. That scattering would lower the lattice's part, above all where the spins are disordered. In r²SCAN+rVV10 the crystal has no gap, or one of under 0.1 eV. Heat that electrons carry, which is most of a good metal's, is left out, and so is their scattering of phonons. In our test, InAs, InSb and black phosphorus, whose calculated gaps are under 0.1 eV, came within 13% of their measured conductivities. Cu, TiC and θ-TaN came within 15% of the lattice's part in published calculations that have that scattering, but W was 4 times as high. Al was about 2 to 3.5 times as high as published even without it. TiN, HfN, TaC and NbC, which were checked for their high values, were 4 to 9 times as high as published lattice parts.", "The heat capacity is 1.66 MJ/(m³ K). In displacements as large as classical thermal motion's, the cubic forces are 35% of the harmonic ones. The strongest bonds set that figure, which says little of a loosely held atom. Over all the modes, most of which carry little heat, the phonons' widths are on average 8.4% of their frequencies, and would be 5.5% without four-phonon scattering. Four-phonon collisions make 17% of the scattering of those that carry the heat.", "Half of the heat is carried by phonons below 28 cm⁻¹, and nine tenths below 77, in a spectrum that reaches 204. Half is carried by free paths of over 12 nm, in modes that hold 0.60% of the heat capacity. Half is carried by phonons that are faster than 1.7 km/s, and half by those that live longer than 6.0 ps. These medians follow whichever modes still carry the heat, so more scattering can raise them.", "By frequency, in steps of 20 cm⁻¹ from zero, the shares of the heat are 32, 40, 13, 5, 2, 2 and 2%, with 3% above 140. By branch, counted from the lowest at each wavevector, the first 6 carry 25, 30, 28, 2, 3 and 2%, and the other 21 together 11%.", "These are the 8 modes with the largest shares of the heat on this mesh of 1,050 wavevectors, each with its number of equivalent wavevectors, its frequency, speed and lifetime, and their joint share: branch 3 at q = (1/5, 0, 0), ×2, 16 cm⁻¹, 3.3 km/s, 30 ps, 3.2%; branch 3 at q = (0, 1/15, 0), ×2, 19 cm⁻¹, 3.5 km/s, 21 ps, 3.2%; branch 3 at q = (1/5, 1/15, 0), ×4, 25 cm⁻¹, 3.3 km/s, 12 ps, 2.6%; branch 3 at q = (0, 0, 1/7), ×2, 20 cm⁻¹, 2.9 km/s, 21 ps, 2.5%; branch 2 at q = (1/5, 0, 0), ×2, 10 cm⁻¹, 2.0 km/s, 59 ps, 2.5%; branch 2 at q = (0, 1/15, 0), ×2, 11 cm⁻¹, 2.0 km/s, 40 ps, 2.1%; branch 2 at q = (1/5, 0, −1/7), ×2, 12 cm⁻¹, 1.8 km/s, 46 ps, 2.0%; branch 2 at q = (1/5, 1/15, 0), ×4, 15 cm⁻¹, 2.0 km/s, 23 ps, 1.9%. The modes nearest Γ also stand for the longer waves that the mesh misses, so their shares, and those of the lowest frequencies, depend on the mesh. The four-phonon rates are sampled at random, so the lifetime and share of a mode that is scattered mostly that way can be far off.", "It would be 19% higher without four-phonon scattering, the same with one isotope of each element, and the same by relaxation times, which treat every collision as resisting the flow. Tunnelling between modes gives 21% of it, or 0.13 W/(m K), which is left out of the shares of the heat above. Our own correction for the longest sound waves, which phono3py's mesh samples poorly, gives 11% of the conductivity. In grains of 100 nm, whose walls scatter every phonon, it is 0.55 W/(m K), or 85% as much. That includes 0.13 W/(m K) of tunnelling, which was calculated again with the walls' scattering added to the modes' widths. Of the heat in those grains, tunnelling aside, half is carried below 33 cm⁻¹ and nine tenths below 94, and the lowest three branches carry 79%. With tunnelling, the conductivity within such a grain is 0.56 W/(m K) along a, 0.74 along b and 0.38 along c. Tunnelling isn't calculated again for the mean values without four-phonon scattering and with one isotope of each element, but is held at 0.13 W/(m K).", "By the fitted force constants, the lowest optical mode at Γ is 55 cm⁻¹, with 63% of its kinetic energy on Pd and 35% on Se (21% on Se2 and 14% on Se1); and the lowest mode of the waves that double the cell, at q = (0, 0, 1/2), is 22 cm⁻¹, moving the atoms mostly along b, with 37% of its kinetic energy on Se (21% on Se1 and 16% on Se2), 30% on Pd and 28% on U. Under 40 cm⁻¹ the fit can be off by tens of cm⁻¹, and can hide a weak instability. A mode can be low because its atoms are heavy, so these shares needn't show which atom is held most loosely.", "At 600 K its phonons are strongly damped. Heat then also shifts their frequencies, which is left out, and can change the value by a third or more.", "Its stability wasn't tested further by a spectrum from frozen waves.", "The remaining notes are on the crystal's structure and ground state.", "The ground state's moments on uranium are the spins alone, without the orbital moments that spin–orbit coupling brings. The real moments on uranium, and their order, may be quite different, and in many such metals they vanish."]}, "run_times": {"this_property": ["Drawing of randomly displaced supercells: 2 s on 4 vCPUs (AMD EPYC).", "r²SCAN+rVV10 single point, 82 runs (spin-polarised): from 1.8 min (54 atoms, 12 k-points) to 32 min (90 atoms, 24 k-points) on 16 vCPUs, summing to 10 h.", "phono3py and FourPhonon, phonon Boltzmann transport with three-phonon scattering and randomly sampled four-phonon processes, after a fit of force constants to given forces (9 atoms, 1,050 three-phonon q-points): 4.8 min on 16 vCPUs (AMD EPYC).", "Together these used 163 vCPU-hours."]}}